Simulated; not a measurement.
{"property": "core-level binding energies and their shifts (XPS)", "surface": "bare NiSi(010), in the setting Pnma, whose b is the shortest axis", "species": "TiI4 (titanium tetraiodide), after a reaction on the surface. It is split into I2Ti (bonded to the surface's Ni and Si), I (bonded to the surface's Si) and I (bonded to the surface's Ni). Within the adsorbate 2 I–Ti bonds opened.", "structure_from": "r²SCAN+rVV10 in our DFT code relaxed it, after a search with a learned potential. That search was for the whole adsorbate and met this product on the way, so other products may lie lower, and the barrier to it wasn't calculated. In that functional it lies at -3.79 eV from the clean slab and the free adsorbate.", "series": ["Core levels of the products of the adsorption of compounds of Ti on bare NiSi(010), in the setting Pnma, whose b is the shortest axis, changing the ligands", "Core levels of the products of the adsorption of the compounds MI4 on bare NiSi(010), in the setting Pnma, whose b is the shortest axis, changing the central atom M", "Core levels of the products of the adsorption of TiI4 on bare silicides and aluminides, changing the compound"], "slab": "The slab was cut from the bulk crystal, with 5 atomic layers. The lowest 2 are held at the bulk's places. Here its cell has 40 Ni, 40 Si, Ti and 4 I in all, on 1.13 nm², which makes 0.89 of the added species per nm². This five-layer slab takes a (1×2) distortion of up to 0.5 Å, which is calculated and not a measured one, and an adsorbate can change it. The clean face is metastable, as a rearranged form of a slab of 80 atoms lies about 0.1 eV lower in r²SCAN+rVV10.", "definition": "A binding energy is the energy that takes one electron out of that atom's core shell, with the other electrons relaxed and the nuclei held, as in the main line of an X-ray photoelectron spectrum (XPS). It counts from the Fermi level. For a shift from a gas, the clean face's work function is added. A shift is this line less the other, so that a positive one is a higher binding energy. Its initial-state part is the change in the depth of the shell's Kohn–Sham level without a hole, and its final-state part is the rest, which is negative where the hole is better screened. Satellites, multiplets and vibrations are left out.", "method": "Plane-wave PAW DFT in VASP 6.6.1, in r²SCAN, RPBE and PBEsol, all on that one structure, with a cutoff of 450 eV, real-space projectors, Gaussian smearing of 0.15 eV, a shifted 3×3 mesh, and the Coulomb kernel cut off across the vacuum. The PAW files are Ni, Si_GW, Ti_sv and I. Each energy is the difference of two self-consistent total energies, with and without the hole (ΔSCF). The hole is spherical and has no spin, and the rest of the core is frozen. The runs have no spin. The electron goes to the Fermi level. Our own classical correction, for a charge and its mirror image with the calculated dipole, takes out the repulsion of the hole's periodic images. Charges are Bader's, from critic2, and count the hole's own. They're only a rough guide to a shift, since a hole makes its atom's basin swell, and the border between two atoms of one element moves easily. So a species' gain of Bader electrons overstates what the hole draws from the slab, most of all where its atom is bonded to the surface. A bond here is a distance within about 0.4 Å of the sum of two covalent radii.", "scale": "The calculation gives only differences, so each functional is made to match one measured line of each element, which no shift depends on: Ti 2p3/2 at 453.8 eV from the Fermi level in titanium (as given by the X-Ray Data Booklet); I 3d5/2 at 627.56 eV in HI gas (as given by Beach, 1985); Ni 2p3/2 at 852.8 eV from the Fermi level in NiAl (as given by Hsu et al., 1988); Si 2p3/2 at 107.1 eV in SiH4 gas (our estimate from the 107.3 eV that Ozaki et al., 2016 give for Si 2p, which we take for the doublet's centre).", "known_errors": "Our lab check was on faces of metals, clean and with atoms or small molecules. r²SCAN missed 19 measured shifts of the substrate's own top atoms by 0.07 eV on average, or 20% of their mean size (RPBE by 0.06 eV and PBEsol by 0.06 eV), and by 0.1 at most, and had the right sign in 15 of the 15 of 0.2 eV or more. It missed 34 binding energies by 0.20 eV on average, or 0.05% (RPBE by 0.26 eV and PBEsol by 0.27 eV), and by 0.7 at most. In a change of those from one species or surface to another it missed by 0.29 eV, or 23% of the changes' mean size. That met our own marks. It had no case like this one, with such a species on this sort of substrate, so these values' errors may be larger. A transition metal's own line in a compound is less sure: r²SCAN missed 6 measured shifts of Ti, Cr, Fe and Co between gases by 0.45 eV on average, or 18% (HSE06 by 0.30 eV). The scale of Ti and Ni is set in a metallic crystal, and carries over to other materials less well. On such scales r²SCAN's binding energies of gases were off from measurements by -0.1 to +0.1 eV for Sn, -1.2 to -0.3 eV for Ti, -1.1 to -0.3 eV for Cr, +0.3 to +0.4 eV for Fe and +0.2 to +0.9 eV for Co (at most 0.3%), and no other element was tested. A distance between such a line and another element's has that error too, and shifts between like compounds should be surer. On the molecules by which we chose the PAW files, r²SCAN's shifts differed on average from those of all-electron PySCF, whose whole core relaxes, by 0.09 eV for Ti (3%; 3 molecules; 0.10 eV in the final-state part alone), 0.05 eV for I (1%; 3 molecules; 0.32 eV in the final-state part alone), 0.08 eV for Ni (8%; 3 molecules; 0.23 eV in the final-state part alone) and 0.18 eV for Si (7%; 6 molecules; 0.11 eV in the final-state part alone). In tests on Al, Cu or Ru, a line moved by 0.02 eV on average and 0.07 at most with the holes twice as far apart, at the same coverage (6 holes, in PBEsol); by 0.01 eV on average and 0.02 at most with a finer k-mesh (6 holes, in PBEsol); by 0.04 eV on average and 0.14 at most with a cutoff of 600 eV and exact projectors (6 holes, in r²SCAN). At the top of a tall species the holes' distance moved one by 0.11 eV. No thicker slab of a metal was tested. No shift of a surface species from a free molecule was checked against measurements, and such a one also has the error of the face's vacuum level. The lines are for this coverage, and include the field of the species in the other cells. In three PBEsol tests outside metals, a quarter of the coverage moved a line by 0.14 to 0.37 eV, or 14 to 27% of the species' change to the vacuum level. A line also depends on its structure: bonds 0.02 Å shorter moved one molecule's Hf 4f by 0.22 eV.", "not_calculated": "The lines of 3 further sorts of atom in or beside the species.", "substrate": {"about": "Its own lines are of a hole in a supercell of 96 atoms of the bulk crystal, at the slab's calculated lattice. The scales' crystals have lattices of their own, so even a pure metal's line can differ a little from the one that sets its scale.", "binding_energy_eV": {"Ni 2p3/2": {"r²SCAN": 853.74, "RPBE": 853.68, "PBEsol": 853.66}, "Si 2p3/2": {"r²SCAN": 99.57, "RPBE": 99.68, "PBEsol": 99.77}}, "clean_face's_work_function_eV": {"r²SCAN": 4.72, "RPBE": 4.54, "PBEsol": 4.73}, "work_function_with_the_species_in_r²SCAN_eV": 4.93}, "lines": [{"line": "Ti 2p3/2", "atom": "Ti1", "which_is": "Ti in I2Ti, bonded to 2 I, and to 3 Si and 3 Ni of the surface", "atoms_like_it_with_itself": 1, "bond_lengths_ang": {"I": [2.68, 2.78], "surface Si": [2.41, 2.47, 2.82], "surface Ni": [2.77, 2.88, 2.98]}, "height_over_the_clean_face's_outermost_heavy_atom_ang": 1.1, "doubt": "So cases with and without spin compare poorly.", "binding_energy_eV": {"RPBE": 454.17, "PBEsol": 454.15}, "shifts": [{"from": "free TiI4's Ti bonded to 4 I", "eV": {"RPBE": -4.07, "PBEsol": -3.94}, "initial-state_part_in_r²SCAN_eV": -1.7, "final-state_part_in_r²SCAN_eV": -2.53}], "in_r²SCAN": {"bader_charge_without_and_with_the_hole_e": [1.36, 0.96], "species'_gain_of_bader_electrons_with_the_hole": 1.31, "correction_for_the_hole's_images_already_included_eV": 0.0}}, {"line": "I 3d5/2", "atom": "I2", "which_is": "I, bonded to Si of the surface", "atoms_like_it_with_itself": 1, "bond_lengths_ang": {"surface Si": [2.58]}, "height_over_the_clean_face's_outermost_heavy_atom_ang": 2.2, "binding_energy_eV": {"r²SCAN": 619.21, "RPBE": 619.27, "PBEsol": 619.29}, "shifts": [{"from": "free TiI4's I bonded to Ti", "eV": {"r²SCAN": -2.22, "RPBE": -2.26, "PBEsol": -2.15}, "initial-state_part_in_r²SCAN_eV": -0.01, "final-state_part_in_r²SCAN_eV": -2.21}], "in_r²SCAN": {"bader_charge_without_and_with_the_hole_e": [-0.42, 0.01], "species'_gain_of_bader_electrons_with_the_hole": 0.68, "correction_for_the_hole's_images_already_included_eV": -0.01}}, {"line": "I 3d5/2", "atom": "I3", "which_is": "I, bonded to 2 Ni of the surface", "atoms_like_it_with_itself": 1, "bond_lengths_ang": {"surface Ni": [2.58, 2.64]}, "height_over_the_clean_face's_outermost_heavy_atom_ang": 2.3, "binding_energy_eV": {"r²SCAN": 618.88, "RPBE": 619.0, "PBEsol": 619.03}, "shifts": [{"from": "free TiI4's I bonded to Ti", "eV": {"r²SCAN": -2.55, "RPBE": -2.53, "PBEsol": -2.41}, "initial-state_part_in_r²SCAN_eV": -0.21, "final-state_part_in_r²SCAN_eV": -2.34}], "in_r²SCAN": {"bader_charge_without_and_with_the_hole_e": [-0.29, 0.06], "species'_gain_of_bader_electrons_with_the_hole": 0.74, "correction_for_the_hole's_images_already_included_eV": -0.01}}, {"line": "I 3d5/2", "atom": "I4", "which_is": "I in I2Ti, bonded to Ti, and to Ni of the surface", "atoms_like_it_with_itself": 2, "bond_lengths_ang": {"Ti": [2.78], "surface Ni": [2.75]}, "height_over_the_clean_face's_outermost_heavy_atom_ang": 2.5, "binding_energy_eV": {"r²SCAN": 619.15, "RPBE": 619.24, "PBEsol": 619.27}, "shifts": [{"from": "free TiI4's I bonded to Ti", "eV": {"r²SCAN": -2.28, "RPBE": -2.3, "PBEsol": -2.18}, "initial-state_part_in_r²SCAN_eV": -0.18, "final-state_part_in_r²SCAN_eV": -2.1}], "in_r²SCAN": {"bader_charge_without_and_with_the_hole_e": [-0.43, 0.02], "species'_gain_of_bader_electrons_with_the_hole": 0.71, "range_of_the_like_atoms'_initial-state_shifts_from_this_one_eV": [0.0, 0.1], "correction_for_the_hole's_images_already_included_eV": -0.01}}, {"line": "Ni 2p3/2", "atom": "Ni5", "which_is": "surface Ni bonded to 4 Si, and to I and Ti of the species", "atoms_like_it_with_itself": 1, "bond_lengths_ang": {"Si": [2.28, 2.28, 2.35, 2.38], "species I": [2.64], "species Ti": [2.77]}, "height_over_the_clean_face's_outermost_heavy_atom_ang": 0.2, "binding_energy_eV": {"r²SCAN": 853.0, "RPBE": 852.97, "PBEsol": 852.97}, "shifts": [{"from": "the substrate's own line", "eV": {"r²SCAN": -0.73, "RPBE": -0.71, "PBEsol": -0.69}, "initial-state_part_in_r²SCAN_eV": -0.67, "final-state_part_in_r²SCAN_eV": -0.06}], "in_r²SCAN": {"bader_charge_without_and_with_the_hole_e": [-0.44, -0.06], "correction_for_the_hole's_images_already_included_eV": 0.0}}, {"line": "Si 2p3/2", "atom": "Si6", "which_is": "surface Si bonded to 6 Ni and Si, and to Ti of the species", "atoms_like_it_with_itself": 1, "bond_lengths_ang": {"Ni": [2.31, 2.32, 2.35, 2.39, 2.41, 2.42], "Si": [2.6], "species Ti": [2.82]}, "height_over_the_clean_face's_outermost_heavy_atom_ang": -1.4, "binding_energy_eV": {"r²SCAN": 99.48, "RPBE": 99.59, "PBEsol": 99.68}, "shifts": [{"from": "the substrate's own line", "eV": {"r²SCAN": -0.09, "RPBE": -0.09, "PBEsol": -0.09}, "initial-state_part_in_r²SCAN_eV": -0.11, "final-state_part_in_r²SCAN_eV": 0.02}], "in_r²SCAN": {"bader_charge_without_and_with_the_hole_e": [0.34, -0.45], "correction_for_the_hole's_images_already_included_eV": 0.0}}, {"line": "Ni 2p3/2", "atom": "Ni7", "which_is": "surface Ni bonded to 6 Si, and to Ti of the species", "atoms_like_it_with_itself": 2, "bond_lengths_ang": {"Si": [2.32, 2.34, 2.35, 2.42, 2.47, 2.49], "species Ti": [2.98]}, "height_over_the_clean_face's_outermost_heavy_atom_ang": -1.3, "binding_energy_eV": {"r²SCAN": 853.21, "RPBE": 853.17, "PBEsol": 853.17}, "shifts": [{"from": "the substrate's own line", "eV": {"r²SCAN": -0.53, "RPBE": -0.51, "PBEsol": -0.5}, "initial-state_part_in_r²SCAN_eV": -0.41, "final-state_part_in_r²SCAN_eV": -0.12}], "in_r²SCAN": {"bader_charge_without_and_with_the_hole_e": [-0.41, -0.03], "range_of_the_like_atoms'_initial-state_shifts_from_this_one_eV": [0.0, 0.11], "correction_for_the_hole's_images_already_included_eV": 0.0}}, {"line": "Ni 2p3/2", "atom": "Ni8", "which_is": "surface Ni bonded to 5 Si, and to I of the species", "atoms_like_it_with_itself": 1, "bond_lengths_ang": {"Si": [2.33, 2.34, 2.37, 2.49, 2.55], "species I": [2.64]}, "height_over_the_clean_face's_outermost_heavy_atom_ang": 0.1, "binding_energy_eV": {"r²SCAN": 852.83, "RPBE": 852.81, "PBEsol": 852.82}, "shifts": [{"from": "the substrate's own line", "eV": {"r²SCAN": -0.91, "RPBE": -0.87, "PBEsol": -0.85}, "initial-state_part_in_r²SCAN_eV": -0.66, "final-state_part_in_r²SCAN_eV": -0.25}], "in_r²SCAN": {"bader_charge_without_and_with_the_hole_e": [-0.18, 0.13], "correction_for_the_hole's_images_already_included_eV": 0.0}}], "agreement_of_the_functionals": {"shifts_whose_sign_they_agree_on": 7, "shifts_whose_sign_they_disagree_on": 0, "other_shifts_within_0.1_eV_of_zero_in_one_or_more": 1, "their_mean_span": "0.10 eV, or 6% of the shifts' mean size"}, "clean_face's_top_atoms'_binding_energies_in_r²SCAN_eV": ["Si bonded to 4 Ni and Si, 0.0 Å deep: 98.99", "Ni bonded to 4 Si, 0.0 Å deep: 852.90", "Si bonded to 5 Ni, 0.0 Å deep: 99.49", "Ni bonded to 5 Si, 0.1 Å deep: 852.82", "Ni bonded to 6 Si, 1.4 Å deep: 853.49", "Si bonded to 6 Ni and Si, 1.7 Å deep: 99.35", "Ni bonded to 6 Si, 2.0 Å deep: 853.55"], "structure": {"about": "In Å, with z along the outward normal. The atoms with lines are numbered, and the rest of the species and the slab's nearest atoms follow.", "cell_ang": [[10.179, 0.0, 0.0], [0.0, 11.095, 0.0], [0.0, 0.0, 20.0]], "atoms": ["Ti1 0.00 0.00 0.00", "I2 4.59 -0.04 1.10", "I3 2.61 3.43 1.19", "I4 -1.39 1.98 1.37", "Ni5 1.50 -2.14 -0.91", "Si6 0.02 -1.27 -2.51", "Ni7 1.64 0.38 -2.45", "Ni8 1.53 4.31 -1.06", "I 1.00 -1.84 1.67", "Si 2.40 -3.10 -2.77", "Si 3.27 -0.70 -1.02", "Ni -1.04 -2.84 -1.19", "Si -0.09 4.36 -2.72", "Si 0.75 2.08 -1.10", "Si 3.32 5.81 -1.24", "Si 0.68 1.47 -4.30", "Si 0.71 -4.37 -1.16", "Ni -1.04 -2.38 -4.35", "Ni 1.49 -1.72 -4.37", "Si -2.06 -0.62 -1.09", "Ni -0.91 0.96 -2.56", "Si 2.59 2.66 -2.58", "Si 3.15 -0.19 -4.35", "Ni 1.59 5.84 -3.07", "Ni 4.12 0.93 -2.60", "Ni 4.00 3.56 -0.98", "Ni 4.04 -2.94 -1.27", "Ni -1.08 3.38 -0.98", "Si -1.88 -0.19 -4.32", "Si 5.62 2.00 -1.15", "Si -2.63 -3.11 -2.79", "Si 0.65 7.25 -4.52", "Ni 1.48 3.67 -4.39"]}, "run_times": ["the ground state of a slab in VASP, in PBEsol and then RPBE and then r²SCAN (85 atoms): 1,145 s on 16 vCPUs (AMD EPYC).", "a core hole of a slab in VASP, in PBEsol and then RPBE and then r²SCAN, 8 runs (85 atoms): 1,315 to 1,972 s each on 16 vCPUs (AMD EPYC, Intel Xeon)."]}